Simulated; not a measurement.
{"formula": "TiFeRhAl", "space_group": "F-43m", "property": "dielectric response", "method": {"name": "r²SCAN perturbation theory, at 0 K", "program": "dft", "known_error": "In our tests against measurements, in r²SCAN, electronic permittivities over 5, in transition metals' compounds, were typically 16% too high (12 crystals), and static ones over 40 were from 6 to 130% too high, the largest worst (8, mostly measured at room temperature)."}, "notes": ["In our tests on crystals that have gaps under 1.5 eV and no Pb or Bi, the electronic permittivity was up to 40% off.", "The indices and the reflectance, at normal incidence, hold well below the gap and above the vibrations, and the polarisability is by Clausius and Mossotti's relation.", "The listed frequencies are harmonic, at Γ and transverse, with each degenerate set given once. Stability away from Γ wasn't calculated.", "The static permittivity is for a cell that keeps its shape, so it leaves out any part from a piezoelectric strain.", "The remaining notes are on the crystal's structure and ground state.", "In an intermetallic compound, boride, carbide or silicide of a transition metal, the gap in r²SCAN can be too wide as well as too narrow."], "caution": "Some of these results are doubtful; see the notes after them.", "structure": {"cell": {"a": 5.924}, "sites": [["Ti", "4a", 0, 0, 0], ["Fe", "4c", 0.25, 0.25, 0.25], ["Rh", "4d", 0.75, 0.75, 0.75], ["Al", "4b", 0.5, 0.5, 0.5]], "relaxed_in": "r²SCAN", "starting_structure": "a calculated one from the Open Quantum Materials Database"}, "values": {"static_permittivity": 54.0, "electronic_permittivity": 35.8, "ionic_permittivity": 18.2, "refractive_index": 5.99, "principal_refractive_indices": [5.985, 5.985, 5.985], "birefringence": 0.0, "reflectance_below_the_gap": 0.509, "electronic_polarisability_Å3_per_formula_unit": 11.4, "static_permittivity_tensor": [[54.0, 0, 0], [0, 54.0, 0], [0, 0, 54.0]], "electronic_permittivity_tensor": [[35.8, 0, 0], [0, 35.8, 0], [0, 0, 35.8]], "born_charges_e": [{"site": "Ti", "mean": 5.66}, {"site": "Fe", "mean": -4.36}, {"site": "Rh", "mean": -4.19}, {"site": "Al", "mean": 2.89}], "infrared_active_frequencies_cm-1": [262, 273, 340], "permittivity_that_each_adds": [1.08, 15.5, 1.58], "other_optical_frequencies_cm-1": [], "highest_polar_longitudinal_frequency_cm-1": 359}, "ground_state": {"method": "r²SCAN", "program": "dft", "energy_above_hull_meV_per_atom": 0, "magnetic_order": "none"}, "notes_on_the_results": {"notes": ["The k-mesh may be coarse for the vibrations. It wasn't refined further, since a small error in their forces would change the static permittivity by under 4%.", "The least direct gap is only 0.40 eV in r²SCAN, whose gaps are usually too narrow, so the electronic permittivity and the figures that grow with it may be too large. In our tests r²SCAN's ε∞ was 7% above measurement in GaAs, but 29% in Cu₂O, whose band edge has d states.", "Of the 18.2 that the ions add to the mean permittivity, 15.5 comes from the vibration at 273 cm⁻¹ (kinetic energy 61% Ti and 36% Fe) and 1.58 from that at 340 cm⁻¹ (86% Al). The lowest vibration that adds 0.1 or more is at 262 cm⁻¹ (52% Rh and 36% Fe), and adds 1.08. The polar vibrations' mean frequency, weighted by what each adds and taken over inverse squares, is 276 cm⁻¹.", "The lowest optical vibration's kinetic energy is 52% Rh and 36% Fe, and the highest one's 86% Al."]}, "run_times": {"this_property": ["r²SCAN DFPT Γ-point phonons, permittivity and Born charges with their ground state (4 atoms, 9×9×9 k-mesh, 14×14×14 k-mesh for the density and further k-points of its own for the field's response): 73 s on 4 vCPUs (AMD EPYC)."]}}